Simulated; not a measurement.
{"formula": "KLiCeBr6", "space_group": "P-31c", "property": "refractive index and optical absorption", "method": {"name": "r²SCAN+rVV10 by independent particles, moved to HSE06's gap, without excitons, local fields, phonons or spin–orbit coupling", "program": "dft", "known_error": "In our tests on 54 crystals with direct gaps over 1.2 eV, it missed the refractive index measured below the gap by 3% on average, while Abbe numbers were about a quarter too high, and absorption near the edge was often only half the measured."}, "notes": ["r²SCAN+rVV10 misplaces the f levels of Ce, so the transitions from or to them are unreliable.", "The onsets share the error of HSE06's gap. In our three tests on gaps that end in an empty f level, HSE06 without spin–orbit coupling lay 0 to 1.1 eV above the measured optical gap.", "Coordinates of k are in the reciprocal axes of the conventional cell.", "The remaining notes are on the crystal's structure and ground state.", "r²SCAN leaves the 4f electron of trivalent Ce at the Fermi level, which can make an insulator a metal. A partly filled 4f shell has several states in r²SCAN, and a calculation can end in one that is up to 0.1 eV per atom above the lowest.", "The gap of a halide in r²SCAN+rVV10 is typically 25 to 35% too narrow, by our tests."], "caution": "Some of these results are doubtful; see the notes after them.", "values": {"refractive_index_at_long_wavelengths": 1.87, "electronic_permittivity": 3.51, "refractive_index_at_589_nm": 2.0, "refractive_index_at_589_nm_by_polarisation": {"across c": 2.02, "along c": 1.97}, "birefringence_at_long_wavelengths": 0.032, "birefringence_at_589_nm": 0.048, "abbe_number": null, "onset_of_direct_absorption_at_1_per_μm_eV": 2.82, "onset_above_band_gap_eV": 0.15, "onset_of_direct_absorption_at_10_per_μm_eV": 2.86, "direct_absorption_at_589_nm_per_μm": 0, "efficiency_of_an_ideal_solar_cell_0.5_μm_thick_by_direct_absorption_percent": 7.2}, "structure": {"cell": {"a": 7.103, "c": 13.866}, "sites": [["K", "2b", 0, 0, 0], ["Li", "2c", "1/3", "2/3", 0.25], ["Ce", "2d", "2/3", "1/3", 0.25], ["Br", "12i", 0.0052, 0.3709, 0.1349]], "relaxed_in": "r²SCAN+rVV10", "starting_structure": "a calculated one from the Alexandria database"}, "ground_state": {"method": "r²SCAN+rVV10", "program": "dft", "energy_above_hull_meV_per_atom": 21, "magnetic_order": "none"}, "notes_on_the_results": {"notes": ["Every transition is moved up by 1.16 eV, which makes the least direct gap 2.67 eV, as in HSE06. That is also its band gap.", "The transition across r²SCAN+rVV10's least direct gap, at a point near k = (0.16, 0.16, 0.5), is forbidden or nearly so: its Kane energy 2|p|²/m is under 0.01 eV. No transition at that point up to 3.0 eV higher has a mean Kane energy of 1 eV.", "The polarisations' onsets lie close together: their spread, from where one reaches 1 per μm to where all do, is 0.01 eV.", "Up to 10 eV, the mean ε₂, smoothed by 0.1 eV, has peaks of 2.7 at 3.0 eV, 2.9 at 4.9 eV, 4.0 at 6.8 eV and 5.0 at 8.9 eV.", "The mean index rises by 0.1801 from 656 to 486 nm, for an Abbe number of 5.6, which doesn't count, since the crystal absorbs at or near those wavelengths.", "Sunlight (AM1.5G) offers 4.3 mA/cm² above the band gap of 2.67 eV, of which a film 500 nm thick on a mirror, with no reflection at its front, absorbs 3.3. With only the radiative loss of a perfect absorber with that gap, a film's efficiency would be 7.2%.", "Spin–orbit coupling, which is left out, narrows the least direct gap by 0.24 eV, and may move the onsets by as much.", "The remaining notes are on the crystal's structure and ground state.", "Its Ce comes out tetravalent, with no moment, which is doubtful in a compound without N, O, F or Cl: in our tests Ce was trivalent in all 30 such compounds that had a gap and a measured structure, though most of their formulas ask for that. So the real crystal, if it exists, may have moments on Ce, and then a narrower gap or none, whatever the method's usual error."]}, "run_times": {"this_property": ["HSE06 single point with band energies (18 atoms, 32 k-points, bands at 1 k-point): 2.3 min on 32 vCPUs (Intel Xeon).", "r²SCAN+rVV10 single point with independent-particle optics (18 atoms, 32 k-points, 194 bands, k·p interpolation between the k-points): 2.9 min on 4 vCPUs (Intel Xeon).", "r²SCAN+rVV10 single point with independent-particle optics (18 atoms, 32 k-points, 1 k-point for the optics, 60 empty bands): 61 s on 4 vCPUs (Intel Xeon).", "Together these used 89 vCPU-minutes."]}}